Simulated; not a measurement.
{"material": "amorphous In₁₀Te₅₇Se₃₃", "family": "infrared chalcogenide glasses", "design": {"base": "Te", "second": "Se", "second_percent": 33, "third": "In", "third_percent": 10, "fourth": null, "fourth_percent": 0}, "nominal_atomic_percent": {"In": 10.0, "Se": 33.0, "Te": 57.0}, "method": "One cell of this glass. A learned potential (a NEP) made a melt of about 100 atoms at 1400 K. The DFT code then cooled it on r²SCAN+rVV10's own forces, from 1200 to 300 K at 14 K/ps under 0.3 GPa, at Γ, with large-core PAW datasets, a cutoff of 300 eV, a smearing of 0.15 eV, steps of 10 fs and a loose convergence of the electrons. It then relaxed the atoms and the volume at 0 K, with its usual datasets. One cell's values scatter about the glass's. The load was chosen to bring six trial glasses near their measured densities when a learned potential cooled them. So fast a quench leaves more disorder than a real glass has, and the composition may really crystallise or unmix. The DFT code calculated the cells in r²SCAN+rVV10 at Γ, without spin. A cell counts as relaxed if no force is over 0.15 eV/Å. A learned potential proposes how the ions follow a strain or a field, and directions in which it slides are pinned. That can leave one cell's modulus a fifth too high. The moduli are Voigt's averages, an upper bound. Neighbours are counted within 0.4 Å of the sum of their covalent radii but not across four-membered rings, and their means are over the atoms. The mean bond length averages each kind of bond's median. The formation energy is from the elements' crystals, in the same build and at the same cutoff but on their own k-meshes, with no correction. The electrons' responses are plain r²SCAN's. ε∞ and the Born charges are by perturbation theory, on a shifted 2×2×2 mesh. The spectrum is the DFT code's, of independent electrons on a 2×2×2 mesh, with the empty bands raised by HSE06's shift. Tauc's line is fitted where α is 100,000 to 400,000 per cm. The index is at 1550 nm, from that spectrum alone. The index leaves out the defects' absorption, below the Tauc gap or under 0.25 eV in r²SCAN. From that cut up to the foot of the range of Tauc's fit, or to 0.2 eV above the cut if that is higher, ε₂ is capped by a curve of Tauc's form, (1 − cut/E)², which is scaled to meet the spectrum there, so that ε₂ falls to zero with no step. That shape is a choice. The cut, and the share of ε₂ that the cap keeps, are the whole glass's. A nearly gapless cell's index can be a fifth from the others'. In plain r²SCAN this cell's gap is 0.39 eV at Γ, but 0.32 eV on the spectrum's mesh, so a gap at Γ overstates its band gap.", "check_against_measurements": "None of these values has been checked against measurements.", "atoms_in_the_cell": {"In": 10, "Se": 33, "Te": 57}, "density_g_per_cm3": 5.431, "youngs_modulus_gpa": null, "mean_coordination": 2.48, "mean_bond_length_angstrom": 2.713, "formation_energy_ev_per_atom": -0.055, "static_dielectric_constant": 26.901, "refractive_index": 3.889, "tauc_gap_ev": 0.812, "bulk_modulus_gpa": null, "shear_modulus_gpa": null, "electronic_dielectric_constant": 14.149, "hse06_gap_between_levels_at_gamma_ev": 0.693, "failures": [], "structure_relaxed_by_dft": {"cubic_cell_side_angstrom": 14.995, "positions_angstrom": {"In": [[4.859, 8.889, 14.617], [9.906, 10.999, 2.087], [1.692, 8.946, 1.826], [12.192, 13.326, 9.972], [14.896, 10.634, 8.954], [13.354, 10.919, 1.488], [7.889, 14.17, 0.487], [13.77, 9.442, 4.997], [0.932, 14.565, 10.017], [10.676, 7.613, 2.885]], "Se": [[0.314, 10.686, 3.225], [6.247, 3.58, 12.922], [5.586, 0.18, 8.396], [14.506, 12.573, 10.934], [0.123, 0.147, 3.4], [3.867, 6.892, 13.178], [11.468, 9.132, 0.872], [9.631, 2.313, 4.876], [7.31, 0.299, 11.707], [6.372, 11.287, 5.435], [0.571, 1.234, 1.302], [5.353, 10.995, 13.0], [7.73, 6.497, 12.049], [7.619, 11.709, 1.141], [3.863, 14.439, 1.028], [0.118, 14.569, 14.755], [3.249, 13.969, 11.011], [0.115, 6.022, 13.963], [14.569, 11.072, 14.18], [0.307, 8.55, 6.966], [12.74, 7.146, 4.433], [14.652, 6.197, 9.791], [11.582, 2.392, 8.587], [10.088, 14.585, 14.122], [10.545, 11.987, 11.497], [8.988, 9.281, 3.861], [7.345, 1.193, 1.989], [11.794, 12.746, 2.432], [4.214, 8.931, 2.145], [1.256, 9.364, 14.277], [3.936, 8.024, 6.31], [6.684, 3.477, 7.075], [7.413, 8.573, 7.214]], "Te": [[9.724, 7.835, 6.586], [2.59, 11.774, 12.086], [6.762, 5.548, 1.133], [6.429, 11.759, 9.566], [8.122, 0.631, 8.001], [8.03, 4.333, 4.984], [8.54, 4.865, 10.044], [5.469, 7.5, 11.261], [13.408, 6.847, 7.652], [12.053, 10.733, 8.371], [0.241, 14.931, 7.326], [11.348, 12.348, 13.872], [1.76, 5.739, 4.871], [2.104, 12.862, 0.172], [2.713, 4.19, 11.317], [14.322, 2.847, 8.29], [4.969, 2.14, 14.536], [5.783, 2.065, 10.736], [9.364, 2.697, 14.172], [11.36, 1.712, 0.821], [12.576, 8.332, 12.742], [1.476, 3.066, 4.267], [0.825, 12.271, 6.663], [4.476, 5.626, 2.924], [12.89, 0.968, 4.273], [7.975, 10.542, 13.089], [6.112, 7.323, 5.284], [10.502, 6.622, 9.075], [8.162, 0.305, 4.241], [12.338, 11.702, 5.785], [3.178, 5.792, 7.66], [4.243, 2.839, 3.296], [5.526, 12.86, 3.596], [3.511, 14.119, 5.03], [7.975, 9.646, 10.352], [2.479, 2.875, 8.877], [12.454, 0.573, 12.142], [5.673, 14.481, 13.6], [12.473, 4.124, 1.844], [10.568, 2.541, 11.517], [5.787, 5.364, 8.678], [4.786, 1.394, 6.135], [7.598, 8.119, 14.761], [13.588, 3.394, 5.439], [0.278, 6.512, 2.449], [8.818, 11.743, 5.902], [2.068, 5.395, 0.584], [3.475, 12.013, 7.517], [14.909, 8.352, 11.081], [2.84, 10.16, 9.606], [13.366, 4.177, 14.152], [8.734, 12.968, 8.49], [11.686, 5.845, 12.341], [2.341, 2.192, 13.165], [11.418, 0.002, 7.774], [14.731, 1.916, 11.244], [9.477, 5.203, 2.011]]}}, "notes_on_the_results": {"why_null": "Values of youngs_modulus_gpa, bulk_modulus_gpa and shear_modulus_gpa that aren't known to be sound are left out."}, "run_times": ["melt and quench on a learned NEP in LAMMPS, and an anneal on PET-MAD-S 1.6, of which only 4 hot melts are used here, 6 runs (100 atoms): 889 to 1,109 s each on 4 vCPUs (AMD EPYC).", "r²SCAN+rVV10 dynamics in the DFT code, for one of a quench's four stages, 16 runs (100 atoms): 167 to 236 s each on one H100.", "r²SCAN+rVV10 relaxation, 4 runs (100 atoms): 138 to 224 s each on 8 vCPUs (AMD EPYC).", "r²SCAN optical spectrum and HSE06 levels in the DFT code, 4 runs (100 atoms): 117 to 161 s each on 16 vCPUs (AMD EPYC).", "r²SCAN+rVV10 elastic constants in the DFT code, with the ions' moves proposed by the learned potential PET-MAD-S 1.6, 4 runs (100 atoms): 257 to 576 s each on 16 vCPUs (AMD EPYC, Intel Xeon).", "r²SCAN response to a field in the DFT code, 2 runs (100 atoms): 24 to 29 s each on one H100.", "r²SCAN+rVV10 force constants in the DFT code, along moves proposed by the learned potential PET-MAD-S 1.6, 2 runs (100 atoms): 145 to 171 s each on 16 vCPUs (AMD EPYC)."]}